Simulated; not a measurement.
{"formula": "Sr3Ca2Pt2", "space_group": "C2/m", "property": "orbital make-up of the electronic states", "method": {"name": "r²SCAN, with Löwdin's projections of the states", "program": "our DFT code", "known_error": "In our tests on 61 crystals, our DFT code and VASP agreed within 0.05 eV on a centre and 1 point on a share nine times in ten, but another choice of orbitals often changes a share by 10 to 60% of itself, and typically moves a centre by 0.1 eV, or by 0.3 for an early metal's d and 0.7 for a metal's p."}, "notes": ["Our DFT code projects the states on free atoms' orbitals, made orthogonal by Löwdin's method, and our own script averages over energy, so counts and shares are approximate.", "A shell's centre is the mean energy of the middle 80% of its filled states, over all its element's atoms, and its marks are the means around their 10% and 90% points. Its count includes its share of the bonds, so a formally empty shell has one too.", "Energies are from the Fermi level, and states are counted down to −12 eV. A shell may have gaps between its marks, so its centre is a mean and needn't be a level. Weight in a distant band can pull a mark far out, and the centre too.", "Densities of states are of both spins, and are converged to about 5%, except beside narrow peaks and in dips. Those at the Fermi level are averaged over about 0.1 eV, so beside a steep edge they take in its tail.", "The rest of the states lies in shells that aren't named, such as most elements' outer s, or in no orbital, as between the atoms. Most metals' empty p shells aren't projected on, so their neighbours' counts and shares take in part of that weight.", "The empty d shells of Sr and Ca are projected on for the shares, and not for the counts.", "The d shells of Sr and Ca are wide enough to take in part of the neighbours' states, so their weight at the Fermi level can be too high.", "These states are calculated without spin–orbit coupling, which would split Pt 5d."], "values": {"filled_shells": {"Pt 5d": {"electrons_per_atom": 9.6, "centre_eV": -2.95, "lower_mark_eV": -3.2, "upper_mark_eV": -2.7}}, "states_at_the_fermi_level_per_eV_per_atom": 0.32, "mean_states_per_eV_per_atom_in_ranges_from_the_fermi_level": {"−1.5 to 0 eV": 0.48, "−0.3 to 0 eV": 0.4, "0 to 0.3 eV": 0.45, "0 to 1.5 eV": 0.91}, "shares_at_the_fermi_level_percent": {"Sr 4d": 47, "Ca 3d": 16, "Pt 5d": 5, "the rest": 32}, "states_at_the_fermi_level_per_eV_per_atom_of_its_element": {"Sr 4d": 0.35, "Ca 3d": 0.18, "Pt 5d": 0.053}}, "structure": {"cell": {"a": 13.679, "b": 4.186, "c": 8.679, "beta": 110.23}, "sites": [["Sr", "2a", 0, 0, 0], ["Sr", "4i", 0.1287, 0, 0.4358], ["Ca", "4i", 0.3163, 0, 0.1654], ["Pt", "4i", 0.3183, 0, 0.7964]], "relaxed_in": "r²SCAN", "starting_structure": "a calculated one from the Alexandria database"}, "ground_state": {"method": "r²SCAN", "program": "our DFT code", "energy_above_hull_meV_per_atom": 32, "magnetic_order": "none"}, "notes_on_the_results": {"notes": ["Within 1.5 eV of the Fermi level the density of states, per eV and atom and averaged over about 0.1 eV, is highest (1.18) at +1.15 eV. Within 1.5 eV of the Fermi level it is lowest (0.32) at +0.05 eV."]}, "run_times": {"this_property": ["Our DFT code, r²SCAN single point with density of states, 2 runs (7 atoms, 405 k-points, 2,312-point k-mesh for the density of states): 68 to 85 s each on 16 vCPUs (Intel Xeon).", "Of these, the runs added for the analysis of the shells (methods run: r²SCAN) used 23 vCPU-minutes.", "Of these, the runs added for the analysis of the Fermi level (methods run: r²SCAN) used 18 vCPU-minutes.", "A calculation may also rest on runs that weren't added for it."]}}